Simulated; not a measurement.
{"formula": "BiFe2InO6", "space_group": "R3", "property": "magnetic ground state among collinear orders", "method": {"name": "r²SCAN+U (U = 2.5 eV on Fe)", "program": "dft", "known_error": "On oxides and halides with a U in our tests, it told rightly whether a magnet has a net moment or is an antiferromagnet in 158 of 184, missed measured ordered moments by 0.3 μB on average, and gave an order to 10 of 11 that really have none. Its competing phases and elements may have used one too. Put on one zero, their energies agreed within 0.13 meV per atom in nine of ten, but about one magnetic run in fifty ended in another state."}, "notes": ["The moments are spins alone, and a site's is that within a sphere whose radius is about 0.4 of its atom's shortest bond.", "A label such as Fe1 counts that element's sites, in the structure's order.", "The values with spin–orbit coupling rest on a further run, with no atom moved and the spins started along c. All the others leave it out.", "In our tests on oxides, the gap in r²SCAN with a U missed measured ones by 0.5 eV on average, and was about as often too wide as too narrow."], "caution": "Some of these results are doubtful; see the notes after them.", "values": {"magnetic_order": "ferrimagnetic", "kind_of_order_is_decided_in_this_method": true, "net_moment_μB_per_formula_unit": 0.0, "site_moments_μB": {"Fe1": 3.88, "Fe2": -3.94, "O1": -0.04, "O2": 0.05}, "with_spin_orbit": {"sizes_of_spin_moments_μB": {"Fe": 3.91}}, "without_it_on_the_same_k_points": {"sizes_of_spin_moments_μB": {"Fe": 3.91}}, "list_of_orders": [{"order": "the ground state's order (spins opposed in all of the Fe1–Fe2 pairs at 3.92 Å and none of the Fe1–Fe1 pairs at 5.44 Å)", "energy_meV_per_magnetic_atom": -178}, {"order": "spins opposed in 3/4 of the Fe1–Fe2 pairs at 3.92 Å and none of the Fe1–Fe1 pairs at 5.44 Å", "energy_meV_per_magnetic_atom": -135}, {"order": "spins opposed in 2/3 of the Fe1–Fe2 pairs at 3.92 Å and 2/3 of the Fe1–Fe1 pairs at 5.44 Å", "energy_meV_per_magnetic_atom": -123}, {"order": "parallel spins", "energy_meV_per_magnetic_atom": 0}]}, "structure": {"cell": {"a": 5.43, "c": 13.953}, "sites": [["Bi", "3a", 0, 0, 0], ["Fe", "3a", 0, 0, 0.2253], ["Fe", "3a", 0, 0, 0.7244], ["In", "3a", 0, 0, 0.5081], ["O", "9b", 0.0527, 0.7023, 0.7912], ["O", "9b", 0.0933, 0.3506, 0.2917]], "relaxed_in": "r²SCAN+U (U = 2.5 eV on Fe)", "starting_structure": "a calculated one from the Alexandria database"}, "ground_state": {"method": "r²SCAN+U", "program": "dft", "energy_above_hull_meV_per_atom": 52}, "notes_on_the_results": {"notes": ["By their coarse meshes of k-points, the list's energies can be several meV off.", "Spins are opposed in all of the Fe1–Fe2 pairs at 3.90 Å and in all at 3.91 Å. The pairs that O bridges at over 140° are Fe–O–Fe at 3.90 Å (151°) and 3.91 Å (140°), all opposed.", "This is the lowest state found from ten collinear starts. The list's distances and energies, per Fe, are from rougher runs with fewer k-points, on the structure relaxed from parallel spins. With the two compared states relaxed and with the full k-points, this state lies 186 meV per Fe below parallel spins. The list leaves out further states, from −117 up."]}}